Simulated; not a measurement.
{"formula": "Cs2TeI6", "space_group": "Fm-3m", "property": "effective masses", "method": {"name": "r²SCAN+rVV10 without spin–orbit coupling or phonons, as the bare bands' conductivity masses, averaged over each edge's carriers at 300 K", "program": "The DFT code and BoltzTraP2 26.3.1", "known_error": "In our tests against HSE06 with spin–orbit coupling, r²SCAN's mean masses were 8% off for the electrons of 12 semiconductors and 13% off for the holes of nine, which were mostly too light."}, "notes": ["The distance to the next band is the least at one k-point, among the states within 0.1 eV of the edge.", "Spin–orbit coupling on its heavy atoms can change the masses markedly.", "Spin–orbit coupling splits a degenerate valence top, and in our tests on nine cubic crystals made the holes' density-of-states mass 1.8 times lighter.", "The remaining notes are on the crystal's structure and ground state.", "The gap of a halide in r²SCAN+rVV10 is typically 25 to 35% too narrow, by our tests.", "With spin–orbit coupling a gap in r²SCAN+rVV10 is usually too narrow, so it needn't be nearer the real one than the gap without."], "caution": "Some of these results are doubtful; see the notes after them.", "structure": {"cell": {"a": 11.683}, "sites": [["Cs", "8c", 0.25, 0.25, 0.25], ["Te", "4a", 0, 0, 0], ["I", "24e", 0.252, 0, 0]], "relaxed_in": "r²SCAN+rVV10", "starting_structure": "a calculated one from the Materials Project"}, "values": {"electron_mass_mₑ": 0.29, "electron_density_of_states_mass_mₑ": 0.71, "effective_density_of_conduction_states_at_300_K_per_cm3": 1.5e+19, "conduction_bottom_at": "L", "distance_to_the_next_conduction_band_eV": 1.27, "hole_mass_mₑ": 1.3, "hole_density_of_states_mass_mₑ": 8.1, "effective_density_of_valence_states_at_300_K_per_cm3": 5.8e+20, "valence_top_at": "Γ", "distance_to_the_next_valence_band_eV": 0.0}, "ground_state": {"method": "r²SCAN+rVV10", "program": "dft", "energy_above_hull_meV_per_atom": 0, "magnetic_order": "none"}, "notes_on_the_results": {"notes": ["Three bands meet at the valence top.", "HSE06 puts the valence top at W, so the holes' masses may differ from these."]}, "run_times": {"this_property": ["r²SCAN+rVV10 single point with band energies (9 atoms, 3×3×3 k-mesh, bands at 10 k-points): 13 s on 4 vCPUs (AMD EPYC).", "r²SCAN+rVV10 single point with band energies, 5 runs (9 atoms, 3×3×3 k-mesh): from 8 s (bands at 77 k-points) to 27 s (bands at 320 k-points) on 16 vCPUs (AMD EPYC), summing to 86 s.", "BoltzTraP2, band interpolation and Boltzmann transport (9 atoms, 8 bands, 442 irreducible k-points): 7 s on 4 vCPUs (AMD EPYC).", "Together these used 24 vCPU-minutes."]}}